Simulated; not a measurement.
{"formula": "Ba4Ir3O10", "space_group": "Cmce", "property": "phonon spectrum", "method": {"name": "harmonic phonons by finite displacements in r²SCAN", "program": "The DFT code for the forces and phonopy 4.13 for the interpolation, with our own scripts for the force constants and sums", "known_error": "In our tests on crystals that r²SCAN makes magnetic metals, the highest optical frequency at Γ, without any longitudinal shift, was typically 4% from the measured one and at worst 19% (12 crystals), but it gave a stable ferromagnet (hcp Co) a large imaginary mode in two programs."}, "notes": ["The force constants are from frozen waves at 6 distinct wavevectors, on a superlattice that is at least 11 Å across. The softest waves were calculated again with more k-points.", "The electrons are smeared by 0.15 eV, which weakens any anomaly that comes from the Fermi surface.", "The sums over the modes are given whether or not the crystal survives to each temperature, and leave out anharmonicity, thermal expansion, the electrons' part and the spins' part.", "The k-points can move a metal's low modes far: in our tests a denser mesh raised one by half in one metal, and made a large imaginary one real in another.", "The spectrum is that of this magnetic state, and weak moments that the real metal lacks could hide an instability.", "An instability that the Fermi surface causes between the calculated wavevectors could be missed, as could a weak one to a uniform strain.", "The Debye temperature is that of a Debye spectrum with the same mean frequency, and can lie far from the usual one, which rests on the sound waves.", "The dispersion's lines are in the reciprocal axes of the conventional cell, and run from Γ up to the wave that doubles the primitive cell. A point with * is interpolated, which is least sure for the lowest branches, and can make a real mode imaginary. Only the lowest and the highest modes are listed, and … stands for the rest.", "Wavevectors q are in the reciprocal axes of the conventional cell. After ≡ comes the shortest equivalent one.", "The values leave out spin–orbit coupling.", "The remaining notes are on the crystal's structure and ground state.", "Without a U, r²SCAN can turn an insulating oxide or halide with moments into a metal.", "r²SCAN can give a metal moments that are too large, or that the real one lacks, and can choose the wrong order."], "caution": "Some of these results are doubtful; see the notes after them.", "values": {"has_imaginary_modes": false, "highest_frequency_cm-1": 723, "optical_frequencies_at_gamma_cm-1": [37, 57, 59, 61, 68, 68, 73, 73, 79, 82, 82, 88, 88, 92, 94, 96, 103, 105, 105, 105, 107, 109, 110, 113, 116, 119, 119, 121, 126, 126, 129, 132, 140, 145, 148, 157, 157, 160, 168, 172, 189, 190, 200, 200, 212, 217, 227, 231, 233, 235, 255, 258, 268, 271, 277, 290, 296, 301, 302, 302, 308, 318, 334, 337, 342, 356, 363, 426, 427, 429, 433, 435, 440, 440, 445, 452, 459, 479, 482, 516, 525, 527, 551, 558, 558, 560, 562, 563, 575, 576, 578, 583, 597, 606, 609, 629, 637, 719, 721], "frequencies_at_zone_boundary_cm-1": {"q = (0, 0, 1/2)": [28, 28, 29, 29, 53, 53, 63, 63, 69, 69, 78, 78, 79, 79, 82, 82, 95, 95, 98, 98, 106, 106, 109, 109, 110, 110, 113, 113, 124, 124, 128, 128, 133, 133, 137, 137, 143, 143, 150, 150, 170, 170, 175, 175, 191, 191, 213, 213, 222, 222, 232, 232, 244, 244, 262, 262, 274, 274, 297, 297, 301, 301, 306, 306, 324, 324, 339, 339, 360, 360, 426, 426, 430, 430, 438, 438, 448, 448, 450, 450, 481, 481, 524, 524, 536, 536, 558, 558, 567, 567, 571, 571, 572, 572, 586, 586, 615, 615, 630, 630, 720, 720], "q = (1, 0, 0) ≡ (0, 1, 0)": [43, 47, 49, 57, 60, 71, 71, 72, 77, 82, 83, 84, 84, 85, 91, 91, 92, 92, 93, 98, 104, 104, 104, 107, 108, 108, 112, 115, 117, 118, 118, 118, 120, 122, 124, 127, 140, 144, 156, 158, 161, 169, 178, 183, 194, 197, 199, 218, 225, 226, 229, 229, 233, 249, 249, 265, 265, 278, 295, 296, 305, 308, 310, 312, 312, 321, 338, 343, 353, 362, 424, 431, 432, 435, 436, 437, 439, 447, 458, 462, 479, 484, 511, 524, 529, 553, 554, 560, 560, 568, 574, 574, 576, 590, 595, 602, 609, 618, 623, 634, 718, 722], "q = (1, 0, 1/2) ≡ (0, 1, 1/2)": [51, 51, 54, 54, 64, 64, 67, 67, 74, 74, 75, 75, 89, 89, 90, 90, 95, 95, 101, 101, 102, 102, 108, 108, 110, 110, 111, 111, 118, 118, 121, 121, 122, 122, 133, 133, 140, 140, 148, 148, 174, 174, 177, 177, 188, 188, 218, 218, 220, 220, 232, 232, 237, 237, 259, 259, 272, 272, 302, 302, 303, 303, 309, 309, 316, 316, 341, 341, 358, 358, 428, 428, 431, 431, 436, 436, 450, 450, 456, 456, 481, 481, 518, 518, 539, 539, 553, 553, 571, 571, 575, 575, 580, 580, 600, 600, 616, 616, 627, 627, 720, 720], "q = (1/2, 1/2, 0)": [60, 60, 65, 65, 69, 69, 77, 77, 79, 79, 80, 80, 85, 85, 88, 88, 91, 91, 96, 96, 102, 102, 111, 111, 115, 115, 119, 119, 125, 125, 134, 134, 141, 141, 142, 142, 150, 150, 162, 162, 169, 169, 173, 173, 193, 193, 202, 202, 219, 219, 231, 231, 248, 248, 264, 264, 292, 292, 304, 304, 309, 309, 321, 321, 327, 327, 351, 351, 360, 360, 427, 427, 434, 434, 442, 442, 447, 447, 459, 459, 474, 474, 519, 519, 547, 547, 555, 555, 567, 567, 568, 568, 585, 585, 594, 594, 607, 607, 696, 696, 698, 698], "q = (1/2, 1/2, 1/2)": [61, 61, 66, 66, 68, 68, 75, 75, 78, 78, 81, 81, 84, 84, 90, 90, 92, 92, 99, 99, 100, 100, 112, 112, 114, 114, 121, 121, 122, 122, 126, 126, 137, 137, 147, 147, 154, 154, 157, 157, 172, 172, 179, 179, 196, 196, 197, 197, 224, 224, 228, 228, 242, 242, 268, 268, 294, 294, 300, 300, 311, 311, 320, 320, 329, 329, 351, 351, 359, 359, 427, 427, 433, 433, 441, 441, 450, 450, 456, 456, 475, 475, 518, 518, 547, 547, 560, 560, 562, 562, 567, 567, 585, 585, 597, 597, 606, 606, 696, 696, 698, 698]}, "dispersion_cm-1": {"(ζ, 0, 0)": {"ζ = 0": [0, 0, 0, 37, 57, 59, 61, 68, 68, 73, 73, 79, 82, 82, 88, 89, 92, "…", 609, 629, 637, 719, 721], "ζ = 1/2*": [57, 59, 64, 67, 69, 70, 73, 76, 76, 78, 80, 82, 85, 87, 90, "…", 615, 696, 696, 698, 698], "ζ = 1": [43, 47, 49, 57, 60, 71, 71, 72, 77, 82, 83, 84, 84, 85, 91, "…", 618, 623, 634, 718, 722]}, "(0, ζ, 0)": {"ζ = 0": [0, 0, 0, 37, 57, 59, 61, 68, 68, 73, 73, 79, 82, 82, 88, 89, 92, "…", 609, 629, 637, 719, 721], "ζ = 1/2*": [26, 29, 43, 56, 58, 66, 67, 69, 71, 73, 79, 80, 81, 85, 86, "…", 612, 625, 636, 718, 722], "ζ = 1": [43, 47, 49, 57, 60, 71, 71, 72, 77, 82, 83, 84, 84, 85, 91, "…", 618, 623, 634, 718, 722]}, "(0, 0, ζ)": {"ζ = 0": [0, 0, 0, 37, 57, 59, 61, 68, 68, 73, 73, 79, 82, 82, 88, 89, 92, "…", 609, 629, 637, 719, 721], "ζ = 1/4*": [15, 15, 27, 36, 45, 59, 67, 68, 70, 72, 73, 75, 80, 81, 81, 88, "…", 612, 628, 635, 719, 721], "ζ = 1/2": [28, 28, 29, 29, 53, 53, 63, 63, 69, 69, 78, 78, 79, 79, 82, 82, 95, 95, 97, 97, 106, 106, 109, 109, 110, 110, 113, 113, 124, 124, "…", 572, 572, 586, 586, 615, 615, 630, 630, 720, 720]}}, "density_of_states": {"bin_width_cm-1": 40, "percent_of_modes": [1, 10, 17, 11, 7, 6, 4, 7, 6, 0, 5, 6, 2, 5, 8, 3, 1, 2, 1]}, "mean_frequency_cm-1": 285, "mean_frequency_by_element_cm-1": {"Ba": 98, "Ir": 187, "O": 390}, "debye_temperature_of_the_mean_frequency_K": 547, "widest_gap_cm-1": 61, "branch_groups": [{"branches": 70, "range_cm-1": [0, 363], "kinetic_energy_percent": {"O": 43, "Ba": 34, "Ir": 23}}, {"branches": 10, "range_cm-1": [424, 462], "kinetic_energy_percent": {"O": 93}}, {"branches": 2, "range_cm-1": [471, 484], "kinetic_energy_percent": {"O": 92}}, {"branches": 20, "range_cm-1": [511, 723], "kinetic_energy_percent": {"O": 95}}], "zero_point_energy_meV_per_atom": 53.1, "vibrational_free_energy_meV_per_atom": {"50 K": 53, "100 K": 50, "200 K": 35, "298 K": 13, "600 K": -96, "1000 K": -296}, "vibrational_entropy_J_per_K_mol_atoms": {"50 K": 2.8, "100 K": 8.6, "200 K": 18.4, "298 K": 26.1, "600 K": 41.7, "1000 K": 54.0}, "isochoric_heat_capacity_J_per_K_mol_atoms": {"50 K": 5.6, "100 K": 11.1, "200 K": 17.4, "298 K": 20.6, "600 K": 23.6, "1000 K": 24.4}, "isochoric_specific_heat_at_298_K_J_per_g_K": 0.272, "mean_on_site_force_constant_N_per_m": {"Ba": 87, "Ir": 585, "O": 171}, "rms_displacement_along_one_axis_at_298_K_Å": {"Ba": 0.087, "Ir": 0.061, "O": 0.102}, "rms_displacement_along_one_axis_at_0_K_Å": {"Ba": 0.037, "Ir": 0.026, "O": 0.061}, "rms_displacement_by_axis_at_298_K_Å": {"Ba": {"a": 0.086, "b": 0.078, "c": 0.097}, "Ir": {"a": 0.062, "b": 0.061, "c": 0.059}, "O": {"a": 0.104, "b": 0.098, "c": 0.103}}}, "structure": {"cell": {"a": 5.775, "b": 13.263, "c": 13.263}, "sites": [["Ba", "8f", 0, 0.0392, 0.3606], ["Ba", "8f", 0, 0.2425, 0.1197], ["Ir", "4a", 0, 0, 0], ["Ir", "8f", 0, 0.121, 0.8514], ["O", "8e", 0.25, 0.3925, 0.25], ["O", "8f", 0, 0.0393, 0.1484], ["O", "8f", 0, 0.2309, 0.339], ["O", "16g", 0.2292, 0.1125, 0.9671]], "relaxed_in": "r²SCAN", "starting_structure": "a measured one from the Crystallography Open Database"}, "ground_state": {"method": "r²SCAN", "program": "dft", "energy_above_hull_meV_per_atom": 0, "magnetic_order": "ferromagnetic", "kind_of_order_is_decided_in_this_method": false}, "notes_on_the_results": {"notes": ["The zone's boundary is listed only where a wave doubles the cell. The softest mode there has 43% of its kinetic energy on Ba, 41% on Ir and 16% on O, and moves the atoms mostly along a. O moves furthest.", "It's calculated as a metal, without LO–TO splitting, so if the real crystal has a gap, the top of each band of modes may be too low.", "The forces are those of its calculated ferromagnetic order at 0 K.", "The remaining notes are on the crystal's structure and ground state.", "The magnetic order is undecided, since the lowest states are too close to rank with confidence.", "Spin–orbit coupling takes the ground state's density of states at the Fermi level from 0.07 to 0.32 per eV per atom.", "Spin–orbit coupling takes the ground state's largest spin moment from 0.21 to 0.11 μB."]}, "run_times": {"this_property": ["r²SCAN single point, 171 runs (spin-polarised): from 45 s (34 atoms, 96 k-points) to 20 min (68 atoms, 96 k-points) on 16 vCPUs, summing to 13 h.", "phonopy, phonon spectrum and thermal properties from given force constants (34 atoms): 3 s on 4 vCPUs (AMD EPYC).", "phonopy, phonon density of states from given force constants (34 atoms): 2 s on 4 vCPUs (AMD EPYC).", "phonopy, phonon dispersion from given force constants (34 atoms): 2 s on 4 vCPUs (AMD EPYC).", "Together these used 206 vCPU-hours."]}}